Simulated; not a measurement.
{"formula": "AuZn8", "space_group": "I4/mmm", "property": "electric field gradients and quadrupole couplings", "method": {"name": "r²SCAN", "program": "dft", "known_error": "These runs use's own PAW data, which differ from the ground state's."}, "notes": ["The gradients are for atoms at rest. Vzz is the tensor's principal value of largest size. A coupling is the size of eQVzz/h, for the isotope's tabulated quadrupole moment Q (Stone, IAEA, INDC(NDS)-0833, 2021). A site's number counts its element's sites in the structure's order.", "Spin–orbit coupling is left out, which can move the gradients at and beside Au. In our tests it moved some heavy elements' by next to nothing, and Bi's in Bi₂Se₃ by over half."], "caution": "Some of these results are doubtful; see the notes after them.", "structure": {"cell": {"a": 8.213, "c": 3.872}, "sites": [["Au", "2a", 0, 0, 0], ["Zn", "8h", 0.3298, 0.3298, 0], ["Zn", "8i", 0.3366, 0, 0]], "relaxed_in": "r²SCAN", "starting_structure": "a calculated one from the Alexandria database"}, "values": {"sites": {"Au": {"Vzz_1e21_V_per_m2": 1.73, "asymmetry": 0.0, "Vzz_axis": "along c", "isotope": "197Au", "quadrupole_coupling_size_MHz": 22.8, "highest_NQR_line_MHz": 11.4}, "Zn1": {"Vzz_1e21_V_per_m2": 0.76, "asymmetry": 0.04, "isotope": "67Zn", "quadrupole_coupling_size_MHz": 2.26, "highest_NQR_line_MHz": 0.676}, "Zn2": {"Vzz_1e21_V_per_m2": 0.55, "asymmetry": 0.56, "isotope": "67Zn", "quadrupole_coupling_size_MHz": 1.63, "highest_NQR_line_MHz": 0.464}}}, "ground_state": {"method": "r²SCAN", "program": "dft", "energy_above_hull_meV_per_atom": 47, "magnetic_order": "none"}, "notes_on_the_results": {"notes": ["At Au, a coarser mesh of k-points changes the gradient by 10%.", "By Löwdin's projections in the DFT code, Au's d orbitals hold 9.76 electrons, and dxy + dx²−y² − (dxz + dyz)/2 − dz² is 0.00, with z along the axis of Vzz. These counts move charge from anions to cations, so they compare only between sites with like neighbours, and to about 0.03 electron. A positive imbalance makes Vzz more positive, but uneven p orbitals, which aren't counted, often outweigh it.", "The gradient at Au is less sure than the known error says. Those of linear gold(I) were 11 to 38% too small, and those of square-planar gold(III) up to 1.9 mm/s off, most of all where the measured one is near zero.", "At Zn1 and Zn2, a coarser mesh of k-points may change the gradient by up to a quarter, or by 0.04 × 10²¹ V/m² where it is small."]}, "run_times": {"this_property": ["r²SCAN single point with electric field gradients (9 atoms, 3,000 k-points): 30 s on 4 vCPUs (Intel Xeon).", "r²SCAN single point with electric field gradients on a coarser k-mesh as a check (9 atoms, 1,536 k-points): 43 s on 4 vCPUs (Intel Xeon).", "r²SCAN single point (9 atoms, 648 k-points): 24 s on 4 vCPUs (AMD EPYC).", "Together these used 6.5 vCPU-minutes."]}}